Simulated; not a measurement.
{"formula": "AgZnAl2", "space_group": "R-3m", "property": "plasma frequency and Fermi velocity", "method": {"name": "r²SCAN", "program": "The DFT code and BoltzTraP2 26.3.1", "known_error": "In our tests on 28 metals, its plasma frequencies missed the measured ones by 13% in the median and were mostly too high, most of all in the magnets Fe and FeSn, at 1.7 and 2.6 times the measured."}, "notes": ["BoltzTraP2 interpolated the bands from 6860 irreducible k-points. The sums over the Fermi surface are at 300 K, without spin–orbit coupling. The plasma frequency is Drude's, unscreened. All electrons are taken to have one mean free path λ, which isn't calculated. Correlations that make electrons heavier are left out."], "values": {"plasma_frequency_eV": 7.48, "rms_fermi_velocity_1e5_m_per_s": 11.3, "resistivity_times_mean_free_path_1e-16_ohm_m2": 10.7, "lowest_plasma_frequency_eV": 5.46, "highest_plasma_frequency_eV": 8.31, "resistivity_times_mean_free_path_along_best_axis_1e-16_ohm_m2": 9.01, "resistivity_times_mean_free_path_along_worst_axis_1e-16_ohm_m2": 16.9}, "structure": {"cell": {"a": 2.933, "c": 25.709}, "sites": [["Ag", "3a", 0, 0, 0], ["Zn", "3b", 0, 0, 0.5], ["Al", "6c", 0, 0, 0.2482]], "relaxed_in": "r²SCAN", "starting_structure": "a calculated one from the Alexandria database"}, "ground_state": {"method": "r²SCAN", "program": "dft", "energy_above_hull_meV_per_atom": 28, "magnetic_order": "none"}, "notes_on_the_results": {"notes": ["The plasma frequency is 8.31 eV in the ab plane and 5.46 along c, with a root mean square of 7.48. On their own k-mesh, these sums have 0.27 states per eV and atom at the Fermi level.", "The resistivity times λ is 9.01 × 10⁻¹⁶ Ω m² in the ab plane and 16.9 along c, with a harmonic mean of 10.7."]}, "run_times": {"this_property": ["r²SCAN single point with band energies, 6 runs (4 atoms, 784 k-points): from 8 s (bands at 130 k-points) to 15 s (bands at 320 k-points) on 4 vCPUs (AMD EPYC), summing to 68 s.", "r²SCAN single point with band energies, 7 runs (4 atoms, 784 k-points): from 6 s (bands at 1,237 k-points) to 9 s (bands at 1,715 k-points) on 16 vCPUs (AMD EPYC), summing to 52 s.", "BoltzTraP2, band interpolation and Boltzmann transport, 4 runs (4 atoms, 4 bands): from 13 s (130 irreducible k-points) to 62 s (2,475 irreducible k-points) on 4 vCPUs (AMD EPYC), summing to 1.8 min.", "BoltzTraP2, band interpolation and Boltzmann transport (4 atoms, 4 bands, 6,860 irreducible k-points): 2.9 min on 32 vCPUs (AMD EPYC).", "Together these used 2.0 vCPU-hours."]}}